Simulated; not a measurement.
{"material": "ScCo on AlN(0001)", "family": "contacts to nitride semiconductors", "design": {"semiconductor": "AlN", "face": "(0001)", "contact": "ScCo"}, "name": "ScCo on AlN(0001)", "semiconductor": "AlN", "semiconductor_face": "(0001)", "contact": "ScCo", "contact_structure": "relaxed from COD 1523971", "contact_space_group": "Pm-3m", "spin": "none, so any magnetic order is left out", "terminating_element": null, "segregated_element": null, "method": "Periodic cells of alternating semiconductor and contact, each with two interfaces and its own orientation of the contact, which takes the strain. The learned potential PET-MAD chose each cell's endings and arrangement. Our DFT code then relaxed all but the semiconductor's middle in r²SCAN (PAW, 480 eV). A barrier joins r²SCAN's Fermi level to the bulk's HSE06 band edges through the electrostatic potential in that middle, with spin–orbit coupling in the valence edge. It is the named face's, and the interface energy is the mean of that face's and the opposite one's. The interface energy is against the bulk semiconductor and the strained contact, whose strain energy is the learned potential's, at the chemical potentials given, which are in the middle of any range that is left free, and against the pure element for any added atoms. That with no reservoir has each cell at the potentials that favour it least, of those that the two crystals allow. A relaxation has settled once its forces are under 0.12 eV/Å and the next step promises under 0.03 eV, or once they are under 0.35 eV/Å and two steps have gained under 0.03 eV.", "check_against_measurements": {"summary": "This method failed its comparison with measurements on such contacts. Against published electron barriers of 13 contacts on GaN and AlN, it was 1.16 eV off (root mean square), though studies of n-type and p-type layers differ by more than that among themselves. Within one study, the difference between two contacts was 1.00 eV off, which is worse than the 0.42 eV of predicting none. AlGaN₂, BN, most compounds and interface energies are unchecked. That comparison came before the search was made to favour stoichiometric faces, and a rerun of most of its cases was still worse than predicting none. The calculated gaps of GaN and AlN are 3.15 and 5.61 eV, against a measured 3.43 (Liu et al., MRS Proceedings) and 6.02 (Physical Review B 82, 075208, 2010). So these values are this method's, and aren't known to be a real contact's.", "properties": {}}, "notes": ["on this polar face the barrier is rough, as the potential's slope in the semiconductor's middle is followed in a straight line to the face", "every interface is clean and at 0 K; the search lets the outer 3 to 4 Å of each crystal mix, which for a reactive metal can take up most or all of the contact, as that may be only 11 Å thick", "the search is short and can miss the lowest arrangement, and the barriers have no image lowering or band bending", "the k-mesh is shifted to leave out the zone's centre, so states at a band's very edge aren't sampled; a negative barrier means that the Fermi level lies in the band, and its size is rough", "VASP supplied the band edges' small steps from the k-mesh to the true extrema, and the spin–orbit shift", "in choosing the cells, any more or less N than a stoichiometric face has was priced at whichever end of the semiconductor's range of chemical potentials favours it least", "the search could add or remove outer atoms, so the element that meets the contact needn't be the one that usually ends this face"], "caution": "Some of these results are doubtful; see the notes after them.", "electron_barrier_eV": 2.51, "hole_barrier_eV": 3.1, "hse06_band_gap_eV": 5.61, "interface_energy_J_per_m2": 1.66, "interface_energy_with_no_reservoir_J_per_m2": 2.05, "values_are": "means over the cells", "cells_without_a_result": 0, "barrier_standard_error_eV": 0.49, "barrier_standard_error_is": "from these cells' scatter", "chemical_potentials_against_the_elements_eV": {"Al": -1.63, "N": -1.63, "Sc": -0.32, "Co": -0.32}, "cells": [{"contact_face": "(111)", "contact_strains_percent": [5.0, 5.0], "area_angstrom2": 75.2, "formula": "Al80Co28N81Sc33", "electron_barrier_eV": 2.01, "hole_barrier_eV": 3.59, "interface_energy_J_per_m2": 1.79, "rough_electron_barrier_at_the_opposite_face_eV": 1.48, "k_mesh": [4, 4, 1], "largest_force_eV_per_angstrom": 0.091, "relaxation_settled": true, "thickest_mixed_layer_angstrom": 2.1, "contact_atoms": 61, "contact_atoms_over_3.6_angstrom_from_the_semiconductors": 37, "structure_from_the_learned_potential": {"lattice_angstrom": [[9.318, 0.0, 0.0], [-4.659, 8.069, 0.0], [2.052, -1.911, 35.605]], "species": ["Co", "Co", "Co", "Co", "Co", "Co", "Co", "Sc", "Co", "Sc", "Sc", "Sc", "Sc", "Sc", "Sc", "Sc", "N", "N", "N", "N", "N", "N", "N", "N", "N", "Al", "Al", "Al", "Al", "Al", "Al", "Al", "Al", "Al", "N", "N", "N", "N", "N", "N", "N", "N", "N", "Al", "Al", "Al", "Al", "Al", "Al", "Al", "Al", "Al", "N", "N", "N", "N", "N", "N", "N", "N", "N", "Al", "Al", "Al", "Al", "Al", "Al", "Al", "Al", "Al", "N", "N", "N", "N", "N", "N", "N", "N", "N", "Al", "Al", "Al", "Al", "Al", "Al", "Al", "Al", "Al", "N", "N", "N", "N", "N", "N", "N", "N", "N", "Al", "Al", "Al", "Al", "Al", "Al", "Al", "Al", "Al", "N", "N", "N", "N", "N", "N", "N", "N", "N", "Al", "Al", "Al", "Al", "Al", "Al", "Al", "Al", "Al", "N", "N", "N", "N", "N", "N", "N", "N", "N", "Al", "Al", "Al", "Al", "Al", "Al", "Al", "Al", "Al", "N", "N", "N", "N", "N", "N", "N", "N", "N", "Al", "Al", "Al", "Al", "Al", "Al", "Al", "Al", "Al", "Al", "N", "N", "N", "N", "N", "N", "N", "N", "N", "Al", "Al", "Al", "Al", "Al", "Sc", "Sc", "Al", "Sc", "Sc", "Sc", "Al", "Co", "Co", "Co", "Co", "Sc", "Sc", "Sc", "Sc", "Co", "Co", "Co", "Co", "Sc", "Sc", "Sc", "Sc", "Co", "Co", "Co", "Co", "Sc", "Sc", "Sc", "Sc", "Co", "Co", "Co", "Co", "Sc", "Sc", "Sc", "Sc", "Co", "Co", "Co", "Co", "Sc", "Sc", "Sc", "Sc"], "cartesian_positions_angstrom": [[-2.332, 5.036, -13.937], [-0.342, 1.143, -14.002], [2.414, 4.931, -13.942], [3.927, 2.112, -13.868], [2.77, -0.065, -13.917], [2.356, 7.274, -13.594], [4.827, 4.398, -13.717], [-0.128, 3.712, -13.032], [1.017, 5.899, -12.197], [4.852, 0.514, -12.3], [1.556, 0.88, -12.167], [-1.572, 6.245, -11.989], [4.333, 6.228, -12.062], [3.041, 3.554, -11.99], [7.734, 0.861, -11.928], [6.102, 3.555, -11.909], [9.287, -0.012, -10.413], [1.599, 2.651, -10.421], [6.211, 5.353, -10.364], [-0.021, 5.401, -10.387], [7.725, 2.674, -10.374], [-1.56, 8.033, -10.383], [3.154, 5.354, -10.328], [4.661, 2.717, -10.325], [6.213, 0.064, -10.274], [1.525, 4.492, -9.745], [-1.514, 4.455, -9.67], [0.013, 1.832, -9.707], [-3.128, 7.16, -9.663], [0.03, 7.174, -9.668], [3.135, 1.754, -9.668], [3.043, 7.146, -9.641], [4.662, 4.487, -9.581], [6.182, 1.804, -9.587], [1.55, 4.478, -7.849], [0.002, 1.794, -7.836], [-1.546, 4.481, -7.808], [-3.115, 7.17, -7.808], [3.112, 1.784, -7.804], [3.102, 7.168, -7.788], [-0.001, 7.172, -7.797], [4.664, 4.483, -7.744], [6.208, 1.806, -7.743], [1.554, 2.691, -7.187], [0.009, 5.377, -7.175], [9.313, 0.004, -7.17], [3.092, 5.374, -7.161], [-1.555, 8.063, -7.165], [-3.096, 5.38, -7.151], [-1.543, 2.692, -7.157], [1.548, 8.069, -7.151], [4.651, 2.687, -7.131], [-0.0, 0.002, -5.297], [-1.547, 2.691, -5.287], [-3.101, 5.381, -5.284], [3.104, -0.002, -5.293], [1.552, 2.69, -5.307], [0.003, 5.377, -5.299], [6.21, -0.002, -5.282], [4.654, 2.688, -5.27], [3.1, 5.378, -5.289], [3.105, 7.172, -4.667], [6.214, 1.793, -4.665], [4.657, 4.485, -4.665], [-3.107, 7.174, -4.666], [0.003, 1.793, -4.668], [-1.549, 4.484, -4.665], [-0.002, 7.17, -4.668], [3.1, 1.791, -4.666], [1.551, 4.48, -4.667], [3.106, 7.173, -2.781], [6.212, 1.793, -2.781], [4.659, 4.483, -2.781], [-3.106, 7.173, -2.781], [0.0, 1.793, -2.781], [-1.553, 4.483, -2.781], [0.0, 7.173, -2.781], [3.106, 1.793, -2.781], [1.553, 4.483, -2.781], [0.0, 0.0, -2.193], [-1.553, 2.69, -2.193], [-3.106, 5.38, -2.193], [3.106, 0.0, -2.193], [1.553, 2.69, -2.193], [0.0, 5.38, -2.193], [6.212, 0.0, -2.193], [4.659, 2.69, -2.193], [3.106, 5.38, -2.193], [0.0, 0.0, -0.294], [-1.553, 2.69, -0.294], [-3.106, 5.38, -0.294], [3.106, 0.0, -0.294], [1.553, 2.69, -0.294], [0.0, 5.38, -0.294], [6.212, 0.0, -0.294], [4.659, 2.69, -0.294], [3.106, 5.38, -0.294], [3.106, 7.173, 0.294], [6.212, 1.793, 0.294], [4.659, 4.483, 0.294], [-3.106, 7.173, 0.294], [0.0, 1.793, 0.294], [-1.553, 4.483, 0.294], [0.0, 7.173, 0.294], [3.106, 1.793, 0.294], [1.553, 4.483, 0.294], [3.106, 7.173, 2.193], [6.212, 1.793, 2.193], [4.659, 4.483, 2.193], [-3.106, 7.173, 2.193], [0.0, 1.793, 2.193], [-1.553, 4.483, 2.193], [0.0, 7.173, 2.193], [3.106, 1.793, 2.193], [1.553, 4.483, 2.193], [0.0, 0.0, 2.781], [-1.553, 2.69, 2.781], [-3.106, 5.38, 2.781], [3.106, 0.0, 2.781], [1.553, 2.69, 2.781], [0.0, 5.38, 2.781], [6.212, 0.0, 2.781], [4.659, 2.69, 2.781], [3.106, 5.38, 2.781], [-0.0, 0.004, 4.678], [-1.554, 2.688, 4.73], [-3.102, 5.377, 4.676], [3.115, 0.001, 4.687], [1.551, 2.704, 4.682], [0.011, 5.374, 4.687], [6.209, 0.005, 4.725], [4.66, 2.686, 4.72], [3.086, 5.369, 4.68], [3.12, 7.153, 5.236], [6.21, 1.796, 5.264], [4.648, 4.506, 5.233], [-3.104, 7.173, 5.23], [0.026, 1.792, 5.255], [-1.541, 4.506, 5.256], [-0.008, 7.15, 5.265], [3.08, 1.795, 5.25], [1.545, 4.479, 5.318], [-3.1, 7.17, 7.108], [3.137, 7.133, 7.127], [4.636, 4.529, 7.125], [3.06, 1.805, 7.16], [-1.529, 4.523, 7.168], [0.048, 1.794, 7.171], [-0.007, 7.128, 7.194], [1.536, 4.469, 7.291], [6.208, 1.803, 7.3], [4.543, 2.777, 7.623], [1.584, 7.944, 7.643], [-1.438, 2.756, 7.643], [-1.573, 8.065, 7.703], [-4.638, 8.051, 7.704], [-3.116, 5.4, 7.706], [3.107, 5.381, 7.822], [1.552, 2.675, 7.888], [-0.012, 5.368, 7.905], [6.201, 1.817, 9.276], [3.079, 0.074, 9.545], [9.287, 0.011, 9.555], [6.355, 0.049, 9.562], [6.182, 5.326, 9.559], [4.655, 2.736, 9.568], [7.755, 2.68, 9.6], [3.106, 5.383, 9.754], [-0.066, 5.288, 9.934], [1.551, 2.625, 9.955], [3.251, 1.746, 10.282], [-1.73, 4.397, 10.299], [3.173, 7.239, 10.315], [-0.143, 1.684, 10.308], [4.721, 4.473, 10.323], [0.036, 7.365, 10.414], [-3.126, 7.168, 10.529], [1.603, 4.494, 10.573], [6.437, 1.92, 12.111], [1.6, 2.127, 12.444], [-0.494, 5.581, 12.503], [4.017, 5.912, 12.563], [8.719, 0.48, 12.8], [6.308, 4.574, 12.791], [3.971, 0.479, 12.808], [1.814, 4.621, 13.111], [1.758, 7.269, 13.799], [4.072, 3.265, 13.762], [-2.949, 7.258, 13.801], [-0.722, 3.081, 14.003], [6.338, 1.846, 14.573], [1.71, 1.874, 14.804], [-0.612, 5.907, 14.777], [4.044, 5.905, 14.824], [6.326, 4.56, 15.551], [8.726, 0.461, 15.61], [1.707, 4.541, 15.644], [4.049, 0.558, 15.49], [-0.621, 3.173, 16.475], [-2.964, 7.246, 16.363], [4.06, 3.213, 16.395], [1.712, 7.239, 16.425], [3.988, 5.883, 17.342], [6.389, 1.823, 17.278], [-0.625, 5.899, 17.261], [1.759, 1.899, 17.35], [6.404, 4.56, 18.1], [8.656, 0.507, 18.21], [1.729, 4.537, 18.24], [4.042, 0.517, 18.065], [1.678, 7.2, 19.119], [4.162, 3.241, 19.034], [-3.009, 7.289, 18.896], [-0.576, 3.159, 19.074], [4.218, 5.963, 19.862], [6.263, 1.743, 19.835], [-0.666, 5.892, 19.679], [1.679, 1.87, 19.974], [3.866, 0.502, 20.591], [2.001, 4.488, 20.902], [8.708, 0.397, 20.86], [6.592, 4.762, 20.632]]}, "structure_relaxed_in_r2scan": {"lattice_angstrom": [[9.318, 0.0, 0.0], [-4.659, 8.069, 0.0], [2.077, -1.869, 35.601]], "species": ["Co", "Co", "Co", "Co", "Co", "Co", "Co", "Sc", "Co", "Sc", "Sc", "Sc", "Sc", "Sc", "Sc", "Sc", "N", "N", "N", "N", "N", "N", "N", "N", "N", "Al", "Al", "Al", "Al", "Al", "Al", "Al", "Al", "Al", "N", "N", "N", "N", "N", "N", "N", "N", "N", "Al", "Al", "Al", "Al", "Al", "Al", "Al", "Al", "Al", "N", "N", "N", "N", "N", "N", "N", "N", "N", "Al", "Al", "Al", "Al", "Al", "Al", "Al", "Al", "Al", "N", "N", "N", "N", "N", "N", "N", "N", "N", "Al", "Al", "Al", "Al", "Al", "Al", "Al", "Al", "Al", "N", "N", "N", "N", "N", "N", "N", "N", "N", "Al", "Al", "Al", "Al", "Al", "Al", "Al", "Al", "Al", "N", "N", "N", "N", "N", "N", "N", "N", "N", "Al", "Al", "Al", "Al", "Al", "Al", "Al", "Al", "Al", "N", "N", "N", "N", "N", "N", "N", "N", "N", "Al", "Al", "Al", "Al", "Al", "Al", "Al", "Al", "Al", "N", "N", "N", "N", "N", "N", "N", "N", "N", "Al", "Al", "Al", "Al", "Al", "Al", "Al", "Al", "Al", "Al", "N", "N", "N", "N", "N", "N", "N", "N", "N", "Al", "Al", "Al", "Al", "Al", "Sc", "Sc", "Al", "Sc", "Sc", "Sc", "Al", "Co", "Co", "Co", "Co", "Sc", "Sc", "Sc", "Sc", "Co", "Co", "Co", "Co", "Sc", "Sc", "Sc", "Sc", "Co", "Co", "Co", "Co", "Sc", "Sc", "Sc", "Sc", "Co", "Co", "Co", "Co", "Sc", "Sc", "Sc", "Sc", "Co", "Co", "Co", "Co", "Sc", "Sc", "Sc", "Sc"], "cartesian_positions_angstrom": [[-2.39, 5.058, -13.985], [-0.326, 1.166, -14.047], [2.396, 4.885, -13.994], [3.82, 2.017, -13.794], [2.715, -0.104, -13.88], [2.26, 7.177, -13.589], [4.792, 4.386, -13.726], [-0.174, 3.725, -13.226], [0.92, 5.823, -12.212], [4.851, 0.495, -12.257], [1.552, 0.912, -12.142], [-1.59, 6.214, -11.998], [4.342, 6.234, -12.08], [2.96, 3.597, -12.008], [7.737, 0.854, -12.005], [6.054, 3.516, -11.918], [9.291, -0.008, -10.363], [1.603, 2.654, -10.322], [6.212, 5.357, -10.31], [-0.021, 5.407, -10.306], [7.721, 2.671, -10.287], [-1.562, 8.044, -10.321], [3.15, 5.364, -10.258], [4.666, 2.717, -10.247], [6.2, 0.06, -10.218], [1.523, 4.495, -9.726], [-1.52, 4.451, -9.661], [0.003, 1.832, -9.697], [-3.127, 7.165, -9.658], [0.021, 7.173, -9.657], [3.138, 1.766, -9.651], [3.046, 7.159, -9.645], [4.659, 4.489, -9.583], [6.192, 1.8, -9.581], [1.55, 4.482, -7.798], [0.001, 1.791, -7.792], [-1.55, 4.484, -7.768], [-3.115, 7.172, -7.773], [3.113, 1.784, -7.757], [3.101, 7.173, -7.757], [-0.004, 7.172, -7.755], [4.667, 4.484, -7.714], [6.209, 1.806, -7.704], [1.555, 2.692, -7.194], [0.006, 5.377, -7.179], [9.312, 0.004, -7.177], [3.096, 5.377, -7.174], [-1.555, 8.064, -7.17], [-3.096, 5.382, -7.158], [-1.544, 2.692, -7.166], [1.547, 8.071, -7.163], [4.653, 2.689, -7.141], [-0.001, 0.002, -5.279], [-1.547, 2.691, -5.27], [-3.101, 5.381, -5.266], [3.102, -0.002, -5.273], [1.552, 2.689, -5.288], [0.003, 5.378, -5.278], [6.211, -0.002, -5.267], [4.654, 2.69, -5.254], [3.1, 5.38, -5.274], [3.105, 7.172, -4.68], [6.213, 1.793, -4.68], [4.656, 4.486, -4.68], [-3.108, 7.174, -4.678], [0.003, 1.794, -4.68], [-1.548, 4.483, -4.678], [-0.001, 7.171, -4.68], [3.101, 1.792, -4.679], [1.552, 4.48, -4.681], [3.106, 7.173, -2.781], [6.212, 1.793, -2.781], [4.659, 4.483, -2.781], [-3.106, 7.173, -2.781], [0.0, 1.793, -2.781], [-1.553, 4.483, -2.781], [0.0, 7.173, -2.781], [3.106, 1.793, -2.781], [1.553, 4.483, -2.781], [0.0, 0.0, -2.193], [-1.553, 2.69, -2.193], [-3.106, 5.38, -2.193], [3.106, 0.0, -2.193], [1.553, 2.69, -2.193], [0.0, 5.38, -2.193], [6.212, 0.0, -2.193], [4.659, 2.69, -2.193], [3.106, 5.38, -2.193], [0.0, 0.0, -0.294], [-1.553, 2.69, -0.294], [-3.106, 5.38, -0.294], [3.106, 0.0, -0.294], [1.553, 2.69, -0.294], [0.0, 5.38, -0.294], [6.212, 0.0, -0.294], [4.659, 2.69, -0.294], [3.106, 5.38, -0.294], [3.106, 7.173, 0.294], [6.212, 1.793, 0.294], [4.659, 4.483, 0.294], [-3.106, 7.173, 0.294], [0.0, 1.793, 0.294], [-1.553, 4.483, 0.294], [0.0, 7.173, 0.294], [3.106, 1.793, 0.294], [1.553, 4.483, 0.294], [3.106, 7.173, 2.193], [6.212, 1.793, 2.193], [4.659, 4.483, 2.193], [-3.106, 7.173, 2.193], [0.0, 1.793, 2.193], [-1.553, 4.483, 2.193], [0.0, 7.173, 2.193], [3.106, 1.793, 2.193], [1.553, 4.483, 2.193], [0.0, 0.0, 2.781], [-1.553, 2.69, 2.781], [-3.106, 5.38, 2.781], [3.106, 0.0, 2.781], [1.553, 2.69, 2.781], [0.0, 5.38, 2.781], [6.212, 0.0, 2.781], [4.659, 2.69, 2.781], [3.106, 5.38, 2.781], [0.002, 0.005, 4.664], [-1.556, 2.688, 4.706], [-3.102, 5.376, 4.662], [3.114, 0.002, 4.671], [1.551, 2.703, 4.668], [0.014, 5.371, 4.672], [6.208, 0.005, 4.703], [4.662, 2.686, 4.698], [3.085, 5.368, 4.665], [3.119, 7.154, 5.244], [6.211, 1.796, 5.292], [4.648, 4.503, 5.244], [-3.103, 7.172, 5.246], [0.024, 1.796, 5.272], [-1.539, 4.502, 5.27], [-0.008, 7.148, 5.277], [3.081, 1.797, 5.263], [1.546, 4.476, 5.338], [-3.1, 7.172, 7.106], [3.136, 7.131, 7.111], [4.635, 4.525, 7.113], [3.06, 1.806, 7.147], [-1.529, 4.514, 7.156], [0.047, 1.799, 7.163], [-0.005, 7.126, 7.172], [1.54, 4.465, 7.277], [6.205, 1.805, 7.282], [4.541, 2.776, 7.661], [1.583, 7.943, 7.664], [-1.438, 2.754, 7.692], [-1.568, 8.066, 7.728], [-4.642, 8.052, 7.729], [-3.114, 5.396, 7.728], [3.11, 5.383, 7.847], [1.555, 2.67, 7.937], [-0.013, 5.366, 7.931], [6.196, 1.807, 9.325], [3.104, 0.075, 9.546], [9.277, 0.01, 9.552], [6.348, 0.026, 9.53], [6.183, 5.324, 9.553], [4.647, 2.74, 9.557], [7.756, 2.682, 9.602], [3.112, 5.386, 9.747], [-0.06, 5.281, 9.89], [1.556, 2.625, 9.943], [3.274, 1.74, 10.347], [-1.735, 4.403, 10.352], [3.164, 7.243, 10.356], [-0.154, 1.672, 10.367], [4.728, 4.473, 10.364], [0.051, 7.358, 10.453], [-3.122, 7.174, 10.538], [1.599, 4.503, 10.583], [6.451, 1.944, 12.17], [1.6, 2.151, 12.44], [-0.497, 5.61, 12.527], [4.053, 5.938, 12.56], [8.729, 0.484, 12.73], [6.311, 4.603, 12.723], [3.993, 0.538, 12.786], [1.818, 4.646, 13.08], [1.76, 7.279, 13.752], [4.064, 3.29, 13.73], [-2.922, 7.296, 13.772], [-0.698, 3.121, 13.98], [6.342, 1.876, 14.593], [1.73, 1.903, 14.784], [-0.588, 5.939, 14.786], [4.044, 5.928, 14.815], [6.34, 4.596, 15.516], [8.724, 0.494, 15.566], [1.726, 4.578, 15.616], [4.06, 0.577, 15.474], [-0.622, 3.215, 16.449], [-2.954, 7.274, 16.325], [4.059, 3.243, 16.374], [1.721, 7.279, 16.401], [4.013, 5.92, 17.322], [6.386, 1.874, 17.256], [-0.616, 5.927, 17.246], [1.747, 1.925, 17.301], [6.405, 4.605, 18.07], [8.653, 0.556, 18.165], [1.736, 4.577, 18.202], [4.05, 0.54, 18.033], [1.689, 7.25, 19.078], [4.138, 3.269, 18.992], [-3.0, 7.323, 18.869], [-0.589, 3.204, 19.041], [4.213, 6.01, 19.843], [6.267, 1.774, 19.83], [-0.68, 5.968, 19.661], [1.687, 1.925, 19.873], [3.898, 0.53, 20.555], [1.978, 4.562, 20.867], [8.69, 0.442, 20.835], [6.582, 4.799, 20.613]]}}, {"contact_face": "(111)", "contact_strains_percent": [6.9, 6.9], "area_angstrom2": 58.5, "formula": "Al62Co21N63Sc26", "electron_barrier_eV": 3.0, "hole_barrier_eV": 2.61, "interface_energy_J_per_m2": 1.53, "rough_electron_barrier_at_the_opposite_face_eV": 0.83, "k_mesh": [4, 4, 1], "largest_force_eV_per_angstrom": 0.039, "relaxation_settled": true, "thickest_mixed_layer_angstrom": 0.0, "contact_atoms": 47, "contact_atoms_over_3.6_angstrom_from_the_semiconductors": 31, "structure_from_the_learned_potential": {"lattice_angstrom": [[-1.553, 8.069, 0.0], [-6.212, -5.38, 0.0], [0.158, -1.235, 35.502]], "species": ["Co", "Co", "Sc", "Co", "Co", "Co", "Co", "Sc", "Sc", "Sc", "Sc", "Sc", "Sc", "Sc", "N", "N", "N", "N", "N", "N", "N", "Al", "Al", "Al", "Al", "Al", "Al", "Al", "N", "N", "N", "N", "N", "N", "N", "Al", "Al", "Al", "Al", "Al", "Al", "Al", "N", "N", "N", "N", "N", "N", "N", "Al", "Al", "Al", "Al", "Al", "Al", "Al", "N", "N", "N", "N", "N", "N", "N", "Al", "Al", "Al", "Al", "Al", "Al", "Al", "N", "N", "N", "N", "N", "N", "N", "Al", "Al", "Al", "Al", "Al", "Al", "Al", "N", "N", "N", "N", "N", "N", "N", "Al", "Al", "Al", "Al", "Al", "Al", "Al", "N", "N", "N", "N", "N", "N", "N", "Al", "Al", "Al", "Al", "Al", "Al", "Al", "N", "N", "N", "N", "N", "N", "N", "Al", "Al", "Al", "Al", "Al", "Al", "Al", "N", "N", "N", "N", "N", "N", "N", "Al", "Al", "Al", "Al", "Al", "Al", "Sc", "Sc", "Sc", "Co", "Co", "Co", "Sc", "Sc", "Sc", "Co", "Co", "Co", "Sc", "Sc", "Sc", "Co", "Co", "Co", "Sc", "Sc", "Sc", "Co", "Co", "Co", "Sc", "Sc", "Sc", "Co", "Co", "Co", "Sc", "Sc", "Sc"], "cartesian_positions_angstrom": [[-1.438, 2.989, -14.076], [-2.9, 5.13, -14.066], [-3.123, 0.018, -14.294], [-6.528, -0.047, -14.065], [-6.111, -4.102, -13.941], [-5.159, 4.661, -13.942], [-5.799, 2.139, -13.944], [-3.152, 3.53, -12.281], [-6.138, -1.81, -12.276], [-1.568, 6.336, -12.264], [-6.209, 3.584, -11.967], [-3.048, -1.847, -12.006], [-1.528, 0.966, -12.003], [-4.728, 0.875, -11.994], [-3.108, 5.384, -10.391], [-1.555, 2.681, -10.392], [-6.205, -0.002, -10.389], [-4.639, -2.696, -10.37], [-0.005, 0.017, -10.37], [-4.672, 2.674, -10.367], [-3.105, -0.001, -10.328], [-1.553, 4.48, -9.707], [-1.545, -0.896, -9.65], [-3.11, 1.798, -9.65], [-4.66, -0.906, -9.65], [-4.632, 4.466, -9.641], [-6.208, -3.558, -9.641], [-6.238, 1.779, -9.639], [-1.553, 4.482, -7.832], [-4.655, 4.479, -7.795], [-6.211, -3.583, -7.795], [-1.548, -0.899, -7.797], [-3.107, 1.797, -7.796], [-4.662, -0.901, -7.797], [-6.216, 1.791, -7.794], [-6.218, -0.007, -7.16], [-3.099, 5.377, -7.16], [-1.556, 2.696, -7.16], [-3.106, -0.001, -7.161], [-0.002, 0.001, -7.15], [-4.657, -2.69, -7.151], [-4.66, 2.687, -7.15], [-4.658, -2.691, -5.288], [-6.215, -0.002, -5.293], [-3.106, -0.001, -5.293], [-4.66, 2.688, -5.288], [-0.001, 0.001, -5.288], [-1.553, 2.692, -5.293], [-3.104, 5.377, -5.293], [-6.212, -3.585, -4.66], [-1.553, 4.482, -4.659], [-4.659, -0.896, -4.661], [-6.213, 1.792, -4.66], [-1.554, -0.898, -4.661], [-3.106, 1.792, -4.661], [-4.658, 4.482, -4.66], [-6.212, -3.586, -2.781], [-1.553, 4.483, -2.781], [-4.659, -0.897, -2.781], [-6.212, 1.793, -2.781], [-1.553, -0.897, -2.781], [-3.106, 1.793, -2.781], [-4.659, 4.483, -2.781], [-4.659, -2.69, -2.193], [-6.212, 0.0, -2.193], [-3.106, 0.0, -2.193], [-4.659, 2.69, -2.193], [0.0, 0.0, -2.193], [-1.553, 2.69, -2.193], [-3.106, 5.38, -2.193], [-4.659, -2.69, -0.294], [-6.212, 0.0, -0.294], [-3.106, 0.0, -0.294], [-4.659, 2.69, -0.294], [0.0, 0.0, -0.294], [-1.553, 2.69, -0.294], [-3.106, 5.38, -0.294], [-6.212, -3.586, 0.294], [-1.553, 4.483, 0.294], [-4.659, -0.897, 0.294], [-6.212, 1.793, 0.294], [-1.553, -0.897, 0.294], [-3.106, 1.793, 0.294], [-4.659, 4.483, 0.294], [-6.212, -3.586, 2.193], [-1.553, 4.483, 2.193], [-4.659, -0.897, 2.193], [-6.212, 1.793, 2.193], [-1.553, -0.897, 2.193], [-3.106, 1.793, 2.193], [-4.659, 4.483, 2.193], [-4.659, -2.69, 2.781], [-6.212, 0.0, 2.781], [-3.106, 0.0, 2.781], [-4.659, 2.69, 2.781], [0.0, 0.0, 2.781], [-1.553, 2.69, 2.781], [-3.106, 5.38, 2.781], [-4.666, -2.687, 4.69], [-6.212, -0.002, 4.688], [-3.103, 0.008, 4.69], [-4.649, 2.678, 4.681], [0.002, 0.005, 4.684], [-1.566, 2.686, 4.688], [-3.1, 5.384, 4.695], [-6.228, -3.583, 5.264], [-1.547, 4.472, 5.265], [-4.652, -0.888, 5.261], [-6.209, 1.798, 5.257], [-1.552, -0.885, 5.264], [-3.105, 1.791, 5.301], [-4.661, 4.471, 5.235], [-4.666, 4.46, 7.121], [-6.208, 1.805, 7.153], [-4.644, -0.883, 7.176], [-1.547, -0.88, 7.179], [-6.242, -3.575, 7.176], [-1.542, 4.466, 7.184], [-3.1, 1.784, 7.258], [-3.122, 5.37, 7.65], [-4.658, -2.701, 7.662], [-6.205, 0.026, 7.728], [-7.742, 2.703, 7.749], [-4.677, 2.695, 7.785], [-3.099, -0.02, 7.798], [-1.554, 2.696, 7.826], [-3.149, 5.382, 9.522], [-4.649, -2.729, 9.537], [-6.204, -0.0, 9.618], [-6.208, -5.325, 9.644], [-4.638, 2.75, 9.688], [-3.113, -0.102, 9.821], [-1.563, 2.732, 9.886], [-1.425, -0.964, 10.164], [-1.593, 4.657, 10.189], [-4.786, -1.016, 10.185], [-4.662, 4.54, 10.238], [-6.12, -3.585, 10.292], [-3.194, 1.754, 10.332], [-6.196, 1.802, 10.739], [-1.594, 2.95, 12.306], [-3.1, -0.563, 12.313], [-5.023, -2.728, 12.54], [-2.268, 5.765, 12.549], [-4.034, 1.768, 12.725], [-5.866, -0.24, 13.432], [-0.417, 0.366, 13.408], [-4.213, 4.288, 13.451], [-5.974, 2.336, 14.242], [-2.941, -1.297, 14.439], [-1.432, 3.352, 14.546], [-5.111, -2.949, 15.165], [-1.981, 5.927, 15.228], [-3.381, 1.424, 15.065], [-3.998, 4.125, 16.062], [-5.589, -0.309, 16.032], [-0.853, 0.567, 16.0], [-1.421, 3.25, 17.002], [-2.987, -1.232, 16.805], [-6.034, 2.364, 16.887], [-5.027, -3.033, 17.713], [-1.918, 5.957, 17.738], [-3.474, 1.447, 17.693], [-4.006, 4.206, 18.642], [-5.495, -0.34, 18.642], [-0.913, 0.518, 18.625], [-1.391, 3.259, 19.539], [-2.944, -1.228, 19.097], [-6.054, 2.352, 19.586], [-5.092, -3.125, 20.207], [-1.799, 5.938, 20.229], [-3.512, 1.574, 20.192]]}, "structure_relaxed_in_r2scan": {"lattice_angstrom": [[-1.553, 8.069, 0.0], [-6.212, -5.38, 0.0], [0.137, -1.218, 35.428]], "species": ["Co", "Co", "Sc", "Co", "Co", "Co", "Co", "Sc", "Sc", "Sc", "Sc", "Sc", "Sc", "Sc", "N", "N", "N", "N", "N", "N", "N", "Al", "Al", "Al", "Al", "Al", "Al", "Al", "N", "N", "N", "N", "N", "N", "N", "Al", "Al", "Al", "Al", "Al", "Al", "Al", "N", "N", "N", "N", "N", "N", "N", "Al", "Al", "Al", "Al", "Al", "Al", "Al", "N", "N", "N", "N", "N", "N", "N", "Al", "Al", "Al", "Al", "Al", "Al", "Al", "N", "N", "N", "N", "N", "N", "N", "Al", "Al", "Al", "Al", "Al", "Al", "Al", "N", "N", "N", "N", "N", "N", "N", "Al", "Al", "Al", "Al", "Al", "Al", "Al", "N", "N", "N", "N", "N", "N", "N", "Al", "Al", "Al", "Al", "Al", "Al", "Al", "N", "N", "N", "N", "N", "N", "N", "Al", "Al", "Al", "Al", "Al", "Al", "Al", "N", "N", "N", "N", "N", "N", "N", "Al", "Al", "Al", "Al", "Al", "Al", "Sc", "Sc", "Sc", "Co", "Co", "Co", "Sc", "Sc", "Sc", "Co", "Co", "Co", "Sc", "Sc", "Sc", "Co", "Co", "Co", "Sc", "Sc", "Sc", "Co", "Co", "Co", "Sc", "Sc", "Sc", "Co", "Co", "Co", "Sc", "Sc", "Sc"], "cartesian_positions_angstrom": [[-1.398, 3.005, -14.04], [-2.881, 5.068, -14.018], [-3.114, 0.024, -14.335], [-6.564, -0.033, -14.021], [-6.103, -4.072, -13.994], [-5.152, 4.639, -13.964], [-5.837, 2.119, -13.986], [-3.155, 3.534, -12.187], [-6.134, -1.817, -12.191], [-1.567, 6.346, -12.174], [-6.204, 3.58, -11.98], [-3.047, -1.84, -12.038], [-1.548, 0.967, -12.035], [-4.719, 0.863, -12.032], [-3.099, 5.38, -10.327], [-1.553, 2.696, -10.329], [-6.217, -0.003, -10.326], [-4.646, -2.697, -10.311], [-0.004, 0.013, -10.311], [-4.672, 2.682, -10.304], [-3.106, 0.0, -10.269], [-1.552, 4.482, -9.671], [-1.549, -0.893, -9.656], [-3.111, 1.798, -9.659], [-4.659, -0.904, -9.66], [-4.642, 4.473, -9.649], [-6.211, -3.568, -9.65], [-6.229, 1.785, -9.647], [-1.553, 4.483, -7.778], [-4.656, 4.483, -7.766], [-6.213, -3.584, -7.766], [-1.549, -0.899, -7.767], [-3.106, 1.799, -7.768], [-4.664, -0.899, -7.769], [-6.214, 1.792, -7.764], [-6.214, -0.003, -7.168], [-3.102, 5.38, -7.168], [-1.555, 2.693, -7.168], [-3.106, 0.0, -7.179], [-0.002, 0.001, -7.166], [-4.658, -2.689, -7.167], [-4.659, 2.689, -7.168], [-4.658, -2.69, -5.276], [-6.213, -0.0, -5.276], [-3.106, -0.0, -5.281], [-4.66, 2.69, -5.276], [-0.0, 0.001, -5.275], [-1.553, 2.691, -5.276], [-3.105, 5.379, -5.276], [-6.212, -3.586, -4.673], [-1.553, 4.483, -4.672], [-4.658, -0.896, -4.675], [-6.212, 1.793, -4.674], [-1.554, -0.896, -4.675], [-3.106, 1.792, -4.675], [-4.658, 4.483, -4.674], [-6.212, -3.586, -2.781], [-1.553, 4.483, -2.781], [-4.659, -0.897, -2.781], [-6.212, 1.793, -2.781], [-1.553, -0.897, -2.781], [-3.106, 1.793, -2.781], [-4.659, 4.483, -2.781], [-4.659, -2.69, -2.193], [-6.212, 0.0, -2.193], [-3.106, 0.0, -2.193], [-4.659, 2.69, -2.193], [0.0, 0.0, -2.193], [-1.553, 2.69, -2.193], [-3.106, 5.38, -2.193], [-4.659, -2.69, -0.294], [-6.212, 0.0, -0.294], [-3.106, 0.0, -0.294], [-4.659, 2.69, -0.294], [0.0, 0.0, -0.294], [-1.553, 2.69, -0.294], [-3.106, 5.38, -0.294], [-6.212, -3.586, 0.294], [-1.553, 4.483, 0.294], [-4.659, -0.897, 0.294], [-6.212, 1.793, 0.294], [-1.553, -0.897, 0.294], [-3.106, 1.793, 0.294], [-4.659, 4.483, 0.294], [-6.212, -3.586, 2.193], [-1.553, 4.483, 2.193], [-4.659, -0.897, 2.193], [-6.212, 1.793, 2.193], [-1.553, -0.897, 2.193], [-3.106, 1.793, 2.193], [-4.659, 4.483, 2.193], [-4.659, -2.69, 2.781], [-6.212, 0.0, 2.781], [-3.106, 0.0, 2.781], [-4.659, 2.69, 2.781], [0.0, 0.0, 2.781], [-1.553, 2.69, 2.781], [-3.106, 5.38, 2.781], [-4.665, -2.689, 4.674], [-6.212, -0.003, 4.674], [-3.102, 0.006, 4.675], [-4.649, 2.676, 4.67], [0.001, 0.004, 4.671], [-1.563, 2.685, 4.674], [-3.1, 5.382, 4.676], [-6.227, -3.584, 5.278], [-1.548, 4.471, 5.277], [-4.651, -0.889, 5.272], [-6.21, 1.796, 5.269], [-1.553, -0.888, 5.275], [-3.101, 1.788, 5.314], [-4.659, 4.471, 5.246], [-4.663, 4.464, 7.114], [-6.208, 1.801, 7.152], [-4.644, -0.886, 7.164], [-1.55, -0.887, 7.168], [-6.24, -3.577, 7.17], [-1.546, 4.464, 7.174], [-3.096, 1.78, 7.243], [-3.121, 5.369, 7.692], [-4.655, -2.702, 7.691], [-6.206, 0.015, 7.75], [-7.749, 2.697, 7.77], [-4.67, 2.697, 7.798], [-3.099, -0.026, 7.833], [-1.553, 2.696, 7.861], [-3.142, 5.383, 9.542], [-4.648, -2.734, 9.54], [-6.208, -0.017, 9.615], [-6.216, -5.332, 9.642], [-4.622, 2.751, 9.673], [-3.112, -0.094, 9.806], [-1.558, 2.726, 9.871], [-1.426, -0.968, 10.238], [-1.595, 4.655, 10.261], [-4.786, -1.026, 10.237], [-4.658, 4.544, 10.295], [-6.119, -3.59, 10.312], [-3.187, 1.755, 10.36], [-6.175, 1.797, 10.688], [-1.578, 2.908, 12.354], [-3.115, -0.53, 12.351], [-4.982, -2.746, 12.509], [-2.296, 5.769, 12.556], [-4.035, 1.802, 12.723], [-5.912, -0.218, 13.394], [-0.345, 0.298, 13.363], [-4.202, 4.304, 13.471], [-5.912, 2.348, 14.253], [-2.968, -1.297, 14.435], [-1.531, 3.441, 14.556], [-5.172, -2.924, 15.121], [-1.984, 5.962, 15.246], [-3.395, 1.428, 15.074], [-4.006, 4.124, 16.035], [-5.583, -0.291, 15.988], [-0.867, 0.593, 15.982], [-1.435, 3.267, 16.965], [-3.006, -1.233, 16.761], [-6.048, 2.398, 16.862], [-5.048, -2.996, 17.689], [-1.942, 5.982, 17.737], [-3.494, 1.458, 17.681], [-4.01, 4.195, 18.626], [-5.536, -0.307, 18.62], [-0.911, 0.556, 18.626], [-1.406, 3.271, 19.448], [-2.97, -1.213, 19.009], [-6.064, 2.374, 19.51], [-5.113, -3.077, 20.183], [-1.831, 5.922, 20.214], [-3.508, 1.6, 20.177]]}}], "notes_on_the_results": {"notes": ["in 1 of its 2 cells the two crystals have mixed, so the interface isn't abrupt: the barrier there is that of the mixed layer found, and not of the contact's own crystal and face, and the interface energy includes the heat of that reaction, as far as this thin cell and short search let it go", "the search could add or remove atoms at the chemical potentials given, as if from a reservoir, and the interface energy includes what that gained; had the two crystals been their only source, with pure elements left over, the same cells would give 2.05 J/m², or less if those elements reacted in turn"]}, "run_times": ["structure search with the learned potential PET-MAD, 2 runs (172 to 222 atoms): 927 to 1,147 s each on 16 vCPUs (AMD EPYC).", "r²SCAN relaxation in our DFT code, 2 runs (172 to 222 atoms): 193 to 670 s each on 16 vCPUs (Intel Xeon).", "r²SCAN single point in our DFT code (222 atoms): 3,452 s on 16 vCPUs (Intel Xeon).", "r²SCAN single point in our DFT code (172 atoms): 318 s on 16 vCPUs (Intel Xeon)."]}